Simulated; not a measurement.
{"formula": "AgGa", "space_group": "Pnma", "property": "electric field gradients and quadrupole couplings", "method": {"name": "r²SCAN", "program": "dft", "known_error": "In our tests on 74 crystals, 83 quadrupole couplings of various elements lay typically 10% from the measured ones, and within 25% four times in five, though small ones can be far off."}, "notes": ["The gradients are for atoms at rest. Vzz is the tensor's principal value of largest size. A coupling is the size of eQVzz/h, for the isotope's tabulated quadrupole moment Q (Stone, IAEA, INDC(NDS)-0833, 2021)."], "caution": "Some of these results are doubtful; see the notes after them.", "values": {"sites": {"Ag": {"Vzz_1e21_V_per_m2": -4.19, "asymmetry": 0.27}, "Ga": {"Vzz_1e21_V_per_m2": -4.52, "asymmetry": 0.67, "Vzz_axis": "along a", "isotope": "69Ga", "quadrupole_coupling_size_MHz": 18.7, "highest_NQR_line_MHz": 10.0}}}, "structure": {"cell": {"a": 6.555, "b": 3.063, "c": 6.954}, "sites": [["Ag", "4c", 0.0113, 0.25, 0.1773], ["Ga", "4c", 0.1694, 0.25, 0.5445]], "relaxed_in": "r²SCAN", "starting_structure": "a calculated one from the Open Quantum Materials Database"}, "ground_state": {"method": "r²SCAN", "program": "dft", "energy_above_hull_meV_per_atom": 27, "magnetic_order": "none"}, "notes_on_the_results": {"notes": ["By Löwdin's projections, Ga's p orbital along the axis of Vzz holds 0.86 electrons, and the two across it 0.72 each on average. These counts move charge from anions to cations, so they compare only between sites with like neighbours, and to about 0.03 electron. In our tests an imbalance of under 0.2 electron followed the gradient poorly.", "At Ag, a coarser mesh of k-points may change the gradient by up to a quarter, or by 0.04 × 10²¹ V/m² where it is small.", "The remaining notes are on the crystal's structure and ground state.", "The crystal's relaxation began in space group P2_1/m with 8 atoms in the primitive cell, and ended within 0.03 Å of the higher symmetry of space group Pnma."]}, "run_times": {"this_property": ["r²SCAN single point with electric field gradients, 2 runs (8 atoms): 18 s (1,260 k-points) and 34 s (2,736 k-points) on 16 vCPUs (AMD EPYC).", "r²SCAN single point (8 atoms, 624 k-points): 18 s on 16 vCPUs (AMD EPYC).", "Together these used 19 vCPU-minutes."]}}